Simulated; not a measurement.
{"formula": "BaCrSi4O10", "space_group": "P4/ncc", "property": "a calculation that gave no result", "of": {"calculation": "magnetocrystalline anisotropy", "settings": {"functional": "r2SCAN", "self-consistent": false}}, "method": {"name": "magnetocrystalline anisotropy, for the crystal as relaxed in r²SCAN+U (U = 1 eV on Cr)", "program": "dft"}, "notes": ["The remaining notes are on the crystal's structure and ground state.", "In our tests on oxides, the gap in r²SCAN with a U missed measured ones by 0.5 eV on average, and was about as often too wide as too narrow.", "r²SCAN+U can choose the wrong magnetic order, or give one to a crystal that really has none."], "caution": "The crystal's structure or ground state is in some doubt; see the notes after the results.", "structure": {"origin_choice": 2, "cell": {"a": 7.546, "c": 16.19}, "sites": [["Ba", "4b", 0.75, 0.25, 0], ["Cr", "4c", 0.25, 0.25, 0.0924], ["Si", "16g", 0.0174, 0.0664, 0.3456], ["O", "8f", 0.5285, 0.4715, 0.25], ["O", "16g", 0.0035, 0.2206, 0.8631], ["O", "16g", 0.0235, 0.1139, 0.0903]], "relaxed_in": "r²SCAN+U (U = 1 eV on Cr)", "starting_structure": "a measured one from the Crystallography Open Database"}, "ground_state": {"method": "r²SCAN+U", "program": "dft", "energy_above_hull_meV_per_atom": 6, "magnetic_order": "antiferromagnetic", "kind_of_order_is_decided_in_this_method": false}, "notes_on_the_results": {"notes": ["The anisotropy is not settled, since the spins' response to spin–orbit coupling comes out unstable. An unstable response may be the method's fault, or the calculated collinear order may be no minimum.", "The remaining notes are on the crystal's structure and ground state.", "The magnetic order is undecided, since the lowest states are too close to rank with confidence.", "The gap depends on the order: in r²SCAN+U and on the same k-points, another state, with a net moment of 4.0 μB per formula unit, has a gap that is 0.21 eV narrower."]}, "run_times": {"this_calculation": ["r²SCAN single point with force-theorem magnetic anisotropy, stopped by an error, 3 runs (64 atoms, 18 k-points, spin-polarised): 6.4 to 9.6 min each on 16 vCPUs (AMD EPYC), summing to 23 min."]}}